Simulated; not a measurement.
{"formula": "Cs2LiAgF6", "space_group": "P-3m1", "property": "relaxed structure and formation energy", "method": {"name": "r²SCAN", "program": "dft", "known_error": "On oxides and halides in our tests, it missed measured formation enthalpies by 0.07 eV per atom and volumes by 1% on average. Its competing phases and elements may have used any of our builds. Put on one zero, their energies agreed within 0.13 meV per atom in nine of ten, but about one magnetic run in fifty ended in another state."}, "notes": ["A learned potential took the relaxation's first steps, and DFT finished it. No distortion of lower symmetry was looked for, except any that an order of spins or orbitals brings, so the crystal may be unstable against one.", "The hull is built from a list of measured and predicted phases of these elements, in the same method. Most of those were relaxed by a learned potential and then loosely by DFT, which in a few left the potential's cell as it was.", "In our tests the cohesive energies of 22 transition metals missed by 0.4 eV per atom on average, and a compound carries its elements' errors in proportion.", "The formation energy is relative to bcc Cs, bcc Li, fcc Ag and F₂ molecules.", "Our list of phases has no other structure of this formula, so none was compared.", "r²SCAN can choose the wrong magnetic order, or give one to a crystal that really has none."], "caution": "Some of these results are doubtful; see the notes after them.", "values": {"formation_energy_eV_per_atom": -2.364, "energy_above_hull_meV_per_atom": 19, "cohesive_energy_eV_per_atom": 3.47, "band_gap_eV": 1.46, "gap_is_direct": false, "least_direct_gap_eV": 2.43, "density_g_per_cm3": 4.6, "volume_Å3_per_atom": 17.84, "magnetic_order": "ferromagnetic", "kind_of_order_is_decided_in_this_method": false, "net_moment_μB_per_formula_unit": 2.0, "dimensions_of_bonding": 3, "is_polar": false, "nearest_neighbours_Å": {"Li–F": 2.05, "Ag–F": 2.08, "Cs–F": 3.14}, "neighbours": {"Cs": "12 F (6 at 3.14, 3 at 3.21 and 3 at 3.43 Å) [CsF₁₂ anticuboctahedron]", "Li": "6 F at 2.05 Å [LiF₆ octahedron, angles 84 to 96°]", "Ag": "6 F at 2.08 Å [AgF₆ octahedron, angles 83 to 97°]", "F": "1 Li at 2.05 Å, 1 Ag at 2.08 Å and 4 Cs (2 at 3.14, 1 at 3.21 and 1 at 3.43 Å)"}, "shortest_distances_of_other_pairs_Å": {"Li–Ag": 2.63, "Cs–Li": 3.81, "Cs–Ag": 3.89}, "lowest_mixture_of_other_formulas": [{"formula": "Cs2AgF5", "space_group": "Pna2_1", "share_of_atoms": 0.8, "formation_energy_eV_per_atom": -2.186, "structure_is_by_analogy": true}, {"formula": "LiF", "space_group": "Fm-3m", "share_of_atoms": 0.2, "formation_energy_eV_per_atom": -3.171, "structure_is_from": "the Materials Project"}], "energy_above_that_mixture_meV_per_atom": 19}, "structure": {"cell": {"a": 6.258, "c": 5.26}, "sites": [["Cs", "2d", "1/3", "2/3", 0.2281], ["Li", "1a", 0, 0, 0], ["Ag", "1b", 0, 0, 0.5], ["F", "6i", 0.1465, 0.8535, 0.7548]], "relaxed_in": "r²SCAN", "before_relaxation": {"source": "a calculated one, made by putting other elements into a structure from the Materials Project or the Crystallography Open Database and relaxing it with the learned potential PET-OMat", "space_group": "P-3m1", "cell": {"a": 6.411, "c": 5.378}, "sites": [["Cs", "2d", "1/3", "2/3", 0.2272], ["Li", "1a", 0, 0, 0], ["Ag", "1b", 0, 0, 0.5], ["F", "6i", 0.145, 0.855, 0.7538]]}}, "notes_on_the_results": {"notes": ["Another state ties with parallel spins, which are shown by convention.", "The lowest orders that were compared lie within 1 meV per magnetic atom of each other, so in this method the crystal would order only below about 10 K, if at all, unless other pairs of spins couple more strongly.", "Through its 6 F, Li shares faces with 2 Ag. Through its 6 F, Ag shares faces with 2 Li. That count leaves out Cs.", "The magnetic order is undecided, since the lowest states are too close to rank with confidence.", "The band gap runs from the top of the valence bands at Γ in the majority spin to the bottom of the conduction bands at L in the other. The least direct gap within one spin lies at M.", "Without a U, the gap in r²SCAN of a compound with moments on an open d shell can be several times too narrow."]}, "run_times": {"relaxation_and_ground_state": ["r²SCAN single point, 8 runs: from 6 s (10 atoms, 80 k-points, light settings) to 18 s (10 atoms, 252 k-points, spin-polarised) on 4 vCPUs, summing to 90 s.", "r²SCAN single point, 2 runs (20 atoms, spin-polarised): 8 s (40 k-points, light settings) and 19 s (126 k-points) on 16 vCPUs (Intel Xeon).", "r²SCAN relaxation (10 atoms, 80 k-points, spin-polarised, 5 steps): 23 s on 4 vCPUs (Intel Xeon).", "r²SCAN single point with band energies (10 atoms, 252 k-points, bands at 52 k-points, spin-polarised): 8 s on 16 vCPUs (Intel Xeon).", "r²SCAN single point with band energies (10 atoms, 252 k-points, bands at 22 k-points, spin-polarised): 31 s on 4 vCPUs (Intel Xeon).", "Together these used 19 vCPU-minutes."]}}